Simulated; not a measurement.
{"formula": "Sc5SiTe5", "space_group": "C2/m", "property": "surface energy and work function", "of": {"face": "(2 0 -1)", "terminations": ["Sc3SiTe2, with Sc at 2.71 Å beneath it as cut", "Sc, with 3 Te at 0.18 Å beneath it as cut"]}, "method": {"name": "r²SCAN+rVV10 on a slab", "program": "dft", "known_error": "In our r²SCAN tests, work functions were 0.2 eV too low on average and up to 0.7 (37 faces of 16 crystals), and five elements' mean surface energies within 21% of measurement; compounds' are untested."}, "notes": ["The surface stress is rough: in our test on one face of a metal, it went from 0.8 to 1.9 N/m with the mesh and the thickness.", "The cut breaks 8.0 Sc–Te (2.86 to 3.02 Å) and 2.0 Sc–Si (2.71 Å) bonds per nm², for the two new faces together.", "The slab's two sides differ, so its energy and stress are their means, and any pair of numbers is in the order of the terminations.", "The slab is bare and stoichiometric. A learned potential (PET-OMat) chose its cut and starting positions, from which r²SCAN+rVV10 relaxed it, with its middle held. A reconstruction may have been missed, and no other thickness was tried.", "The values leave out spin–orbit coupling."], "structure": {"cell": {"a": 12.921, "b": 5.779, "c": 8.133, "beta": 108.69}, "sites": [["Sc", "2a", 0, 0, 0], ["Sc", "4i", 0.3447, 0, 0.1579], ["Sc", "4i", 0.3459, 0, 0.686], ["Si", "2b", 0, 0.5, 0], ["Te", "2d", 0, 0.5, 0.5], ["Te", "4i", 0.1648, 0, 0.8267], ["Te", "4i", 0.1723, 0, 0.3351]], "relaxed_in": "r²SCAN+rVV10", "starting_structure": "a calculated one from the Alexandria database", "slab": {"atoms": 22, "thickness_A": 11.6, "surface_cell": {"a": 5.78, "b": 9.09, "gamma": 71.5}}}, "values": {"mean_surface_energy_J_per_m2": 0.66, "work_function_eV": [3.88, 4.13], "mean_tensile_surface_stress_averaged_over_directions_N_per_m": 1.1, "outer_atoms_move_out_from_slab_middle_A": [{"Te": {"least": 0.21, "greatest": 0.5}, "Sc": -0.1, "Si": 0.01}, {"Sc": -0.24}]}, "ground_state": {"method": "r²SCAN+rVV10", "program": "dft", "energy_above_hull_meV_per_atom": 33, "magnetic_order": "none"}, "run_times": {"this_property": ["The learned potential PET-OMat, first guess at the structure, which DFT may not use (11 atoms): 7 s on 4 vCPUs (Intel Xeon).", "The learned potential PET-OMat, screening and relaxations of candidate slabs, 3 runs (at most 112 atoms): from 41 s (1 face) to 3.6 min (15 faces) on 16 vCPUs, summing to 5.2 min.", "r²SCAN+rVV10 relaxation in a fixed cell, 3 runs (cell with vacuum): from 47 s (22 atoms, 28 k-points, 4 steps) to 97 s (44 atoms, 24 k-points, 4 steps) on 16 vCPUs (AMD EPYC), summing to 3.2 min.", "r²SCAN+rVV10 single point, 6 runs: from 25 s (11 atoms, 720 k-points) to 94 s (11 atoms, 805 k-points) on 16 vCPUs (AMD EPYC), summing to 6.8 min.", "Together these used 4.1 vCPU-hours.", "These runs were for 3 cuts of its faces together."]}}